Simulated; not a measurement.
{"formula": "InCr3VTe8", "space_group": "R3m", "property": "magnetic ground state among collinear orders", "method": {"name": "r²SCAN+rVV10", "program": "dft", "known_error": "On metals of V to Ni other than oxides and halides in our tests, it told rightly whether a magnet has a net moment or is an antiferromagnet in 82 of 96, made strong magnets' net moments 14% too large on average, and gave moments to 13 of 22 that have no magnetic order. Its competing phases and elements may have used one too. Put on one zero, their energies agreed within 0.13 meV per atom in nine of ten, but about one magnetic run in fifty ended in another state."}, "notes": ["The moments are spins alone, and a site's is that within a sphere whose radius is about 0.4 of its atom's shortest bond.", "A label such as Te1 counts that element's sites, in the structure's order.", "The values with spin–orbit coupling rest on a further run, with no atom moved and the spins started along c. All the others leave it out.", "The polarisation is averaged over about 0.1 eV.", "Moments that are too large can reverse the polarisation's sign, as they do in iron.", "In our tests, without rVV10, r²SCAN made most magnetic metals' net moments too large, a few by over half. A weak moment can be several times too large, and even a large one may not be real."], "caution": "Some of these results are doubtful; see the notes after them.", "structure": {"cell": {"a": 8.056, "c": 19.456}, "sites": [["In", "3a", 0, 0, 0], ["Cr", "9b", 0.1568, 0.8432, 0.4574], ["V", "3a", 0, 0, 0.6044], ["Te", "3a", 0, 0, 0.3756], ["Te", "3a", 0, 0, 0.8585], ["Te", "9b", 0.1447, 0.8553, 0.7078], ["Te", "9b", 0.1675, 0.8325, 0.2014]], "relaxed_in": "r²SCAN+rVV10", "starting_structure": "a calculated one, made by putting other elements into a structure from the Materials Project or the Crystallography Open Database and relaxing it with the learned potential PET-OMat"}, "values": {"magnetic_order": "ferromagnetic", "kind_of_order_is_decided_in_this_method": true, "net_moment_μB_per_formula_unit": 10.0, "magnetisation_T": 0.32, "site_moments_μB": {"Cr": 3.11, "V": 1.98, "Te1": -0.22, "Te2": -0.14, "Te3": -0.16, "Te4": -0.21}, "spin_polarisation_at_fermi_level_percent": 90, "with_spin_orbit": {"sizes_of_spin_moments_μB": {"Cr": 3.12, "V": 2.01, "Te": 0.18}, "net_spin_moment_μB_per_formula_unit": 10.18}, "without_it_on_the_same_k_points": {"sizes_of_spin_moments_μB": {"Cr": 3.11, "V": 1.98, "Te": 0.19}, "net_spin_moment_μB_per_formula_unit": 9.99}, "list_of_orders": [{"order": "parallel spins", "energy_meV_per_magnetic_atom": 0}, {"order": "spins opposed in none of the Cr–V pairs at 3.60 Å, none of the Cr–Cr pairs at 4.27 Å and all of the Cr–V pairs at 4.38 Å", "energy_meV_per_magnetic_atom": 31}, {"order": "spins opposed in none of the Cr–V pairs at 3.60 Å, 2/3 of the Cr–Cr pairs at 4.27 Å and 1/3 of the Cr–V pairs at 4.38 Å", "energy_meV_per_magnetic_atom": 31}, {"order": "spins opposed in all of the Cr–V pairs at 3.60 Å, none of the Cr–Cr pairs at 4.27 Å and none of the Cr–V pairs at 4.38 Å", "energy_meV_per_magnetic_atom": 74}, {"order": "Cr opposed to V (spins opposed in all of the Cr–V pairs at 3.60 Å, none of the Cr–Cr pairs at 4.27 Å and all of the Cr–V pairs at 4.38 Å)", "energy_meV_per_magnetic_atom": 98}]}, "ground_state": {"method": "r²SCAN+rVV10", "program": "dft", "energy_above_hull_meV_per_atom": 33}, "notes_on_the_results": {"notes": ["By their coarse meshes of k-points, the list's energies can be several meV off.", "This is the lowest state found from nine collinear starts. The list's distances and energies, per Cr or V atom, are from rougher runs with fewer k-points, on the structure relaxed from parallel spins. With the two compared states relaxed and with the full k-points, the best other state lies 28 meV per Cr or V atom higher. The list leaves out further states, from +52 up.", "The V ions lie on a symmetry axis and, by a rough count from the net moment, may have their d level partly filled, and no run started from a Jahn–Teller distortion that alternates from ion to ion. So r²SCAN+rVV10 could have missed a gap that needs such a distortion, or an order of the orbitals or charges.", "The minority spin has a gap of 0.05 eV, with the Fermi level within 0.05 eV of its upper edge."]}}